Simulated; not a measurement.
{"formula": "FeP4", "space_group": "P2_1/c", "property": "the gap and the moments in a hybrid functional", "method": {"name": "a hybrid functional, starting from the crystal as relaxed in r²SCAN", "program": "dft", "settings": {"hybrid": "PBE0"}, "run_in": "PBE0", "as_run": ["The DFT code calculated the crystal as relaxed in r²SCAN, with no atom moved, in PBE0, which has 25% exact exchange at every range, with the rest of exchange and correlation from PBE."], "in_general": "Bands and any moments are made self-consistent in the hybrid from the ground state's magnetic order, with atoms held and without spin–orbit coupling. The less a crystal screens, the more exact exchange it needs. In our tests against 125 nonmagnetic solids' measured gaps, HSE06 was mostly nearer where PBE0 gave under 5 eV, which averaged 0.5 too wide. PBE0 was nearer above. Beyond 6.5 eV both fell short. The DFT code gives the levels and the moments, and our own scripts find the band edges among them.", "caveats": ["If this gap lies between the filled and the empty d levels of Fe, a hybrid may overstate it, since in pyrite HSE06 sets such levels over 1 eV farther apart than GW does (Zhang and Jiang, 2021, Front. Chem. 9, 747972)."]}, "notes": ["The DFT code calculated the crystal as relaxed in r²SCAN, with no atom moved, in PBE0, which has 25% exact exchange at every range, with the rest of exchange and correlation from PBE."], "values": {"band_gap_by_PBE0_in_eV": 2.72}, "structure": {"cell": {"a": 4.615, "b": 13.641, "c": 6.997, "beta": 101.57}, "sites": [["Fe", "2a", 0, 0, 0], ["Fe", "4e", 0.1426, 0.1695, 0.3812], ["P", "4e", 0.0725, 0.7249, 0.8644], ["P", "4e", 0.1961, 0.5535, 0.2506], ["P", "4e", 0.2636, 0.6129, 0.6953], ["P", "4e", 0.3455, 0.1072, 0.1465], ["P", "4e", 0.3686, 0.056, 0.5706], ["P", "4e", 0.4927, 0.2195, 0.9686]], "relaxed_in": "r²SCAN", "starting_structure": "a calculated one from the Materials Project"}, "notes_on_the_results": {"notes": ["Band gap (PBE0): 2.72 eV, indirect, from the zone-boundary point k = (0.5, 0, 0) to a point near k = (0.22, 0, −0.28). The least direct gap is 2.81 eV, at the zone-boundary point k = (0.5, 0, 0). If this gap lies between the filled and the empty d levels of Fe, a hybrid may overstate it, since in pyrite HSE06 sets such levels over 1 eV farther apart than GW does (Zhang and Jiang, 2021, Front. Chem. 9, 747972). r²SCAN's own gap is 1.23 eV, from a point near k = (0.18, 0, −0.43) to a point near k = (0.22, 0, −0.28), and its least direct gap is 1.26 eV. Here k is in the reciprocal axes of the conventional cell."]}, "run_times": {"this_calculation": ["PBE0 single point with band energies (30 atoms, 36 k-points, bands at 9 k-points): 50 s on 32 vCPUs (AMD EPYC)."]}}